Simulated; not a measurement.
{"formula": "U3Co4Ge7", "space_group": "I4/mmm", "property": "orbital make-up of the electronic states", "method": {"name": "r²SCAN, with Löwdin's projections of the states", "program": "our DFT code", "known_error": "In our tests on 61 crystals, our DFT code and VASP agreed within 0.05 eV on a centre and 1 point on a share nine times in ten, but another choice of orbitals often changes a share by 10 to 60% of itself, and typically moves a centre by 0.1 eV, or by 0.3 for an early metal's d and 0.7 for a metal's p."}, "notes": ["Our DFT code projects the states on free atoms' orbitals, made orthogonal by Löwdin's method, and our own script averages over energy, so counts and shares are approximate.", "A shell's centre is the mean energy of the middle 80% of its filled states, over all its element's atoms, and its marks are the means around their 10% and 90% points. Its count includes its share of the bonds, so a formally empty shell has one too.", "Energies are from the Fermi level, and states are counted down to −12 eV, or −17 for U 6d, Ge 4s and Ge 4p. A shell may have gaps between its marks, so its centre is a mean and needn't be a level. Weight in a distant band can pull a mark far out, and the centre too.", "In reality the 5f states of U are much changed by spin–orbit coupling and by correlation, which are left out, so their figures are only a rough guide.", "Densities of states are of both spins, and are converged to about 5%, except beside narrow peaks and in dips. Those at the Fermi level are averaged over about 0.1 eV, so beside a steep edge they take in its tail.", "The rest of the states lies in shells that aren't named, such as most elements' outer s, or in no orbital, as between the atoms. Most metals' empty p shells aren't projected on, so their neighbours' counts and shares take in part of that weight.", "The d shell of U is wide enough to take in part of the neighbours' states, so its weight in the filled states and at the Fermi level can be too high.", "The remaining notes are on the crystal's structure and ground state.", "r²SCAN puts the magnetic metals Cr, Fe and Co too low in energy beside many of their compounds, so one that has been made can seem unstable, most of all where that element is among its competing phases.", "A partly filled 5f shell has several states in r²SCAN, and a calculation can end in one that is up to 0.1 eV per atom above the lowest, with another gap and another ranking of the magnetic orders. In our tests, r²SCAN's volumes for metals with moments on uranium ran from 4% too small to 7% too large.", "DFT can miss strong correlation in the 5f bands of uranium, so the real states at the Fermi level may be quite different.", "r²SCAN can give a metal moments that are too large, or that the real one lacks, and can choose the wrong order."], "caution": "The crystal's structure or ground state is in some doubt; see the notes after the results.", "structure": {"cell": {"a": 4.161, "c": 27.113}, "sites": [["U", "2a", 0, 0, 0], ["U", "4e", 0, 0, 0.3267], ["Co", "4d", 0, 0.5, 0.25], ["Co", "4e", 0, 0, 0.1171], ["Ge", "2b", 0, 0, 0.5], ["Ge", "4e", 0, 0, 0.2035], ["Ge", "8g", 0, 0.5, 0.0821]], "relaxed_in": "r²SCAN", "starting_structure": "a calculated one from the Materials Project"}, "values": {"filled_shells": {"U 6d": {"electrons_per_atom": 3.0, "centre_eV": -3.49, "lower_mark_eV": -9.1, "upper_mark_eV": -0.6}, "U 5f": {"electrons_per_atom": 2.9, "centre_eV": -0.77, "lower_mark_eV": -2.5, "upper_mark_eV": -0.2}, "Co 3d": {"electrons_per_atom": 7.9, "centre_eV": -1.92, "lower_mark_eV": -3.6, "upper_mark_eV": -0.6}, "Ge 4s": {"electrons_per_atom": 1.3, "centre_eV": -8.75, "lower_mark_eV": -10.8, "upper_mark_eV": -4.5}, "Ge 4p": {"electrons_per_atom": 2.6, "centre_eV": -3.26, "lower_mark_eV": -6.7, "upper_mark_eV": -0.9}}, "states_at_the_fermi_level_per_eV_per_atom": 0.72, "mean_states_per_eV_per_atom_in_ranges_from_the_fermi_level": {"−1.5 to 0 eV": 1.21, "−0.3 to 0 eV": 1.1, "0 to 0.3 eV": 0.68, "0 to 1.5 eV": 0.99}, "shares_at_the_fermi_level_percent": {"U 5f": 43, "Co 3d": 25, "Ge 4p": 14, "U 6d": 13, "Ge 4s": 2, "the rest": 3}, "states_at_the_fermi_level_per_eV_per_atom_of_its_element": {"U 6d": 0.44, "U 5f": 1.45, "Co 3d": 0.62, "Ge 4s": 0.031, "Ge 4p": 0.21}}, "ground_state": {"method": "r²SCAN", "program": "our DFT code", "energy_above_hull_meV_per_atom": 21, "magnetic_order": "ferrimagnetic"}, "notes_on_the_results": {"notes": ["Within 1.5 eV of the Fermi level the density of states, per eV and atom and averaged over about 0.1 eV, is highest (1.75) at +1.15 eV. Within 1.5 eV of the Fermi level it is lowest (0.41) at +0.60 eV.", "The remaining notes are on the crystal's structure and ground state.", "The ground state's moments on uranium are the spins alone, without the orbital moments that spin–orbit coupling brings. The real moments on uranium, and their order, may be quite different, and in many such metals they vanish."]}, "run_times": {"this_property": ["Our DFT code, r²SCAN single point with density of states (14 atoms, 9×9×9 k-mesh, 16×16×16 k-mesh for the density of states, spin-polarised): 2.9 min on 16 vCPUs (AMD EPYC)."]}}